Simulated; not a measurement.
{"formula": "Ru2Pt", "space_group": "I4/mmm", "property": "Mössbauer parameters", "of": {"nucleus": "99Ru"}, "method": {"name": "r²SCAN", "program": "dft", "known_error": "In our tests its isomer shifts missed 11 measured ones by 0.06 mm/s on average, of a range of 1.9."}, "notes": ["The parameters are for atoms at rest. Velocities are for the γ ray of 89.4 keV. The coupling is eQVzz, for the excited level's tabulated quadrupole moment Q of +231 mb (Stone, IAEA, INDC(NDS)-0833, 2021).", "The isomer shift is against Ru metal, from the density at the nucleus by a straight line that is fitted to the measured shifts of 11 sites. Four of those are complex ions, which we calculated in salts of our own choice. We haven't compared this nucleus's calculated couplings with measured ones.", "Spin–orbit coupling is left out, which can move the gradients at and beside Pt. In our tests it moved some heavy elements' by next to nothing, and Bi's in Bi₂Se₃ by over half."], "values": {"sites": {"Ru": {"isomer_shift_mm_per_s": -0.06, "quadrupole_coupling_mm_per_s": -0.02, "Vzz_1e21_V_per_m2": -0.26, "asymmetry": 0, "Vzz_axis": "along c"}}}, "structure": {"cell": {"a": 2.703, "c": 11.586}, "sites": [["Ru", "4e", 0, 0, 0.3248], ["Pt", "2a", 0, 0, 0]], "relaxed_in": "r²SCAN", "starting_structure": "a calculated one from the Alexandria database"}, "ground_state": {"method": "r²SCAN", "program": "dft", "energy_above_hull_meV_per_atom": 9, "magnetic_order": "none"}, "notes_on_the_results": {"notes": ["By Löwdin's projections, Ru's d orbitals hold 7.18 electrons, and dxy + dx²−y² − (dxz + dyz)/2 − dz² is +0.01, with z along the axis of Vzz. These counts move charge from anions to cations, so they compare only between sites with like neighbours, and to about 0.03 electron. A positive imbalance makes Vzz more positive, but uneven p orbitals, which aren't counted, often outweigh it."]}, "run_times": {"this_property": ["r²SCAN single point with electric field gradients (3 atoms, 24,696 k-points): 12 s on 16 vCPUs (AMD EPYC).", "r²SCAN single point with electric field gradients (3 atoms, 9,000 k-points): 15 s on 4 vCPUs (AMD EPYC).", "r²SCAN single point (3 atoms, 4,608 k-points): 11 s on 4 vCPUs (AMD EPYC).", "Together these used 4.9 vCPU-minutes."]}}